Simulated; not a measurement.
{"material": "AlN with Li on 8.33% of the cation sites and V on 8.33% of the cation sites, stress-free", "wanted": "its permittivity, stiffness and piezoelectric constants", "series": ["AlN with 4 Li on cation sites and 4 X on cation sites, in a cell of 48 formula units, stress-free: the element X changes", "AlN with n Li on cation sites and n V on cation sites, in a cell of 48 formula units, stress-free: the number n changes"], "method": "Plane-wave PAW DFT in our DFT code, at 0 K, in a neutral periodic cell of 48 formula units, Al40Li4V4N48, with a smooth cutoff centred at 570 eV (510 in HSE06). Structures were searched with the learned potential PET-MAD, and relaxed on the forces of r²SCAN+rVV10. The cations are in one fixed quasi-random arrangement. The cell's a and c are relaxed, and it keeps its hexagonal shape. Values in r²SCAN, PBEsol, LDA and HSE06 are each relaxed again in that functional, on its own lattice. Gaps are between the last filled and the first empty level on four k-points that include Γ, after a search for lower electronic states. Optical permittivities and Born charges are by perturbation theory, on k-points that our DFT code refines. The ions' harmonic response, the stiffness and the Berry phases are by finite differences on the k-point (¼, ¼, ¼), and in HSE06 on those four points.", "definitions": "Permittivities are relative and at fixed strain, stiffnesses are at fixed field, and piezoelectric constants are the proper ones. All are those of one domain, with no part from moving walls, hopping defects or a change of phase. Axis 3 is c, from a cation to the anion that it bonds along c, and the tensors are averaged about it. d33f = e33/C33 and e31f = e31 − e33·C13/C33 are a clamped film's, kt² = e33²/(e33² + ε₀·ε33·C33), and the sound speed is the longitudinal one at open circuit. The effective polar frequency is that at which one vibration with all the Born charges' strength would give the ions' part of the permittivity. The shifts are means along axis 3, for a field or a strain along it, and linearity is tested only there. Coordinations are Hoppe's effective ones.", "known_errors": ["Mean errors of r²SCAN+rVV10 against measurements at room temperature, with marks that were set beforehand: undoped wurtzites' stiffness, 5% on 15 values (mark 10%); undoped wurtzites' piezoelectric constants, 17% on 6 values (mark 20%); undoped wurtzites' static permittivity, 8% on 5 values (mark 15%); AlScN's stiffness, 5% on 14 values (mark 10%) and 8% on 6 changes with doping (mark 50%); AlScN's piezoelectric constants e, 10% on 11 values (mark 20%) and 22% on 2 changes with doping (mark 50%); AlScN's piezoelectric constants d, 13% on 7 values (mark 30%); d33 in wurtzite alloys other than AlScN, 57% on 4 values (mark 30%), which misses; their gain in d33, 37% on 6 changes with doping (mark 50%); AlN alloys' coupling, 36% on 7 values (mark 30%) and 65% on 2 changes with doping (mark 50%), which misses; AlN alloys' sound speed, 6% on 5 values (mark 7%) and 20% on 3 changes with doping (mark 50%); AlN alloys' static permittivity, 19% on 8 values (mark 20%); wurtzites' optical permittivity, 12% on 11 values (mark 10%) and 37% on 5 changes with doping (mark 50%), which misses.", "For AlN and its alloys alone, the sizes were off by these amounts: static permittivity −35 to +15% (9 values); constants e −13 to +24% (14 values); constants d −22 to +28% (9 values); coupling −4 to +94% (7 values); stiffness −16 to +14% (19 values); optical permittivity −6 to −3% (3 values).", "Most alloys' measured values are films' or resonators', and laboratories differ by up to about half, so that error may not all be the method's. Strained films, GaN's piezoelectric constants and hosts other than AlN, GaN and ZnO weren't checked against measurements.", "Against denser k-meshes, in three alloys, the semilocal permittivities, stiffnesses and e33 moved by 0.2% at most, and the shears' e by under 2%.", "In 8 polar cells VASP, along our DFT code's patterns of shifts, differed on average by 12.6% in the ions' part of ε33, 1.2% in e33 and 0.3% in C33.", "In 12 nitride alloys, the standard deviation between two or three quasi-random arrangements was 0 to 8% in e33, 1 to 12% in d33f and 0 to 5% in ε33."], "phases": {"wurtzite": {"gap_eV": {"LDA": 0.04}, "lattice_constants_A": {"LDA": [3.119, 4.894]}, "no_value": {"LDA": "Its gap is under 0.3 eV, so no response was calculated."}}}, "run_times": ["one phase's search with PET-MAD, and its r²SCAN+rVV10 relaxations in our DFT code, 2 runs (96 atoms): 149 to 182 s each on 8 vCPUs (Intel Xeon).", "r²SCAN+rVV10 relaxations and responses to fields and strains, for 1 phase, in our DFT code (96 atoms): 218 s on 16 vCPUs (Intel Xeon).", "the phases relaxed again in r²SCAN, in our DFT code, with steps from PET-MAD (96 atoms): 39 s on 8 vCPUs (AMD EPYC).", "r²SCAN relaxations and responses to fields and strains, for 1 phase, in our DFT code (96 atoms): 9 s on one H100.", "the phases relaxed again in PBEsol, in our DFT code, with steps from PET-MAD (96 atoms): 49 s on 8 vCPUs (Intel Xeon).", "PBEsol relaxations and responses to fields and strains, for 1 phase, in our DFT code (96 atoms): 9 s on one H100.", "the phases relaxed again in LDA, in our DFT code, with steps from PET-MAD (96 atoms): 50 s on 8 vCPUs (Intel Xeon).", "LDA relaxations and responses to fields and strains, for 1 phase, in our DFT code (96 atoms): 8 s on one H100.", "HSE06 relaxations and responses to fields and strains, for 1 phase, in our DFT code (96 atoms): 9,353 s on 16 vCPUs (AMD EPYC 9755)."]}